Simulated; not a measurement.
{"formula": "Cu2CdGeSeS3", "space_group": "Cm", "property": "point defect", "of": {"defect": "Se vacancy"}, "method": {"name": "HSE06 supercell at one k-point, with the atoms held where r²SCAN left them after a search in PBEsol, and corrected for its size", "program": "VASP 6.6.1, with our DFT code for the band gap and the permittivities, and pydefect 0.10.1 for the correction", "known_error": "Seven anion vacancies' levels were 0.5 eV from measured ones on average."}, "notes": ["Charges from +2 to 0 were calculated, in a supercell of 48 atoms whose images lie 10.3 Å apart. There, at one mean-value k-point, away from Γ, VASP relaxed six defect structures with PBEsol, and then, with r²SCAN, the best at each charge that the defect held. A relaxation stops, often at its first step in the second functional, once it is predicted to gain under 4 meV more in the first or 8 meV in the second, and that gain is counted. One that runs out of steps may have up to 50 meV left. The size correction (after Kumagai and Oba) uses a static permittivity of 11.4 to 11.7 by axis.", "VASP then ran HSE06 on one of the defect's structures and on the perfect cell, with the atoms held. Those are the states that were stable in r²SCAN or might become so, and the hybrid hasn't tested any other charge. The valence-band top is the perfect cell's highest level, moved by r²SCAN's step from its k-point to the true top, and the gap of 1.4 eV is HSE06's by our DFT code.", "The remaining notes are on the crystal's structure and ground state.", "r²SCAN puts Cu's and Ag's filled d levels too high, so such a compound's gap is typically 0.6 to 1.1 eV too narrow, and can close."], "caution": "Some of these results are doubtful; see the notes after them.", "structure": {"cell": {"a": 7.872, "b": 7.862, "c": 6.581, "beta": 126.17}, "sites": [["Cu", "4b", 0, 0.2353, 0], ["Cd", "2a", 0.4909, 0, 0.4775], ["Ge", "2a", 0.9838, 0, 0.4829], ["Se", "2a", 0.3571, 0, 0.762], ["S", "2a", 0.8914, 0, 0.7488], ["S", "4b", 0.3561, 0.2743, 0.2184]], "relaxed_in": "r²SCAN", "starting_structure": "a calculated one from the Open Quantum Materials Database"}, "values": {"host_band_gap_eV": 1.41, "stable_charges": [0], "further_charges_may_be_stable": true, "transition_levels": []}, "ground_state": {"method": "r²SCAN", "program": "our DFT code", "energy_above_hull_meV_per_atom": 14, "magnetic_order": "none"}, "notes_on_the_results": {"notes": ["The defect is neutral at every Fermi level, with no level found in the gap. No positive state was found to be stable in the gap. No negative state was found to be stable in the gap.", "Counting from the valence-band top, the study from r²SCAN's energies, in the same gap, has no level in the gap.", "At a charge of 0, its nearest Ge (at first 2.37 Å away) moves about 0.4 Å inwards, its 2 nearest Cu (at first 2.44 Å away) move about 0.45 Å outwards, and its nearest Cd (at first 2.63 Å away) moves about 0.55 Å inwards.", "No run was made at a negative charge, since the search stops where PBEsol shows no level of the defect's own for more electrons, so such a state isn't ruled out."]}, "run_times": {"this_property": ["Our DFT code, r²SCAN single point (8 atoms, 60 k-points): 10 s on 4 vCPUs (Intel Xeon 6975P-C).", "Our DFT code, HSE06 single point with band energies (8 atoms, 100 k-points, bands at 2 k-points): 41 s on 16 vCPUs (AMD EPYC).", "Our DFT code, r²SCAN single point with band energies (8 atoms, 128 k-points, bands at 4 k-points): 9 s on 4 vCPUs (AMD EPYC).", "Our DFT code, r²SCAN DFPT Γ-point phonons, permittivity and Born charges with their ground state (8 atoms, 245 k-points, further k-points of its own for the field's response): 5.5 min on 4 vCPUs (AMD EPYC 9R45).", "pydefect, finite-size charge corrections, 3 runs: 2 s each on 4 vCPUs (AMD EPYC), summing to 6 s.", "Its runs, timed or not, include those on the perfect crystal, and the semilocal search for the defect's structures."]}}